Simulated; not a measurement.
{"formula": "Sc4Rh2Ag", "space_group": "R-3m", "property": "Bader charges", "method": {"name": "r²SCAN, with Bader's analysis of the density", "program": "our DFT code", "known_error": "In our tests on over 100 crystals, our DFT code's and VASP's mean charges of an element differed by 0.01 e in the median, and by about 0.3 e at most, in perchlorates, where our DFT code's match a calculation with all the electrons."}, "notes": ["Sites are numbered by element in the order of the structure's list, and are given only where an element's atoms differ by 0.05 e or more.", "A Bader charge is not an oxidation state: in a salt it's usually smaller, and in an alloy it also counts how the atoms share the space.", "Our own script averages the atoms' charges, and gives any maximum of the density on a bond between two like atoms of a non-metal or metalloid to those atoms.", "Electrons between the atoms, as in an electride, count as an atom's unless the density has a maximum there."], "structure": {"cell": {"a": 4.607, "c": 22.152}, "sites": [["Sc", "6c", 0, 0, 0.1302], ["Sc", "6c", 0, 0, 0.3818], ["Rh", "6c", 0, 0, 0.2525], ["Ag", "3a", 0, 0, 0]], "relaxed_in": "r²SCAN", "starting_structure": "a calculated one from the Alexandria database"}, "values": {"mean_charges_e": {"Sc": 1.49, "Rh": -2.39, "Ag": -1.19}, "charges_of_unlike_sites_e": {"Sc1": 1.46, "Sc2": 1.52}, "mean_basin_volumes_Å3": {"Sc": 12.1, "Rh": 32.3, "Ag": 22.8}}, "ground_state": {"method": "r²SCAN", "program": "our DFT code", "energy_above_hull_meV_per_atom": 57, "magnetic_order": "none"}, "run_times": {"this_property": ["Our DFT code, r²SCAN single point with Bader charges (7 atoms, 864 k-points): 20 s on 4 vCPUs (AMD EPYC)."]}}